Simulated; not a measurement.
{"formula": "PdIrVS4", "space_group": "Imma", "property": "Bader charges", "method": {"name": "r²SCAN, with Bader's analysis of the density", "program": "our DFT code", "known_error": "In our tests on over 100 crystals, our DFT code's and VASP's mean charges of an element differed by 0.01 e in the median, and by about 0.3 e at most, in perchlorates, where our DFT code's match a calculation with all the electrons."}, "notes": ["Sites are numbered by element in the order of the structure's list, and are given only where an element's atoms differ by 0.05 e or more.", "A Bader charge is not an oxidation state: in a salt it's usually smaller, and in an alloy it also counts how the atoms share the space.", "Our own script averages the atoms' charges, and gives any maximum of the density on a bond between two like atoms of a non-metal or metalloid to those atoms.", "Electrons between the atoms, as in an electride, count as an atom's unless the density has a maximum there.", "The values leave out spin–orbit coupling.", "The remaining notes are on the crystal's structure and ground state.", "Without a U, r²SCAN can turn an insulating sulfide or selenide with moments into a metal, as r²SCAN did GaV₄S₈ in our tests, though most such metals had no gap in HSE06 either.", "r²SCAN can give a metal moments that are too large, or that the real one lacks, and can choose the wrong order."], "caution": "The crystal's structure or ground state is in some doubt; see the notes after the results.", "values": {"mean_charges_e": {"Pd": 0.35, "Ir": 0.61, "V": 1.52, "S": -0.62}, "charges_of_unlike_sites_e": {"S1": -0.71, "S2": -0.52}, "mean_basin_volumes_Å3": {"Pd": 19.2, "Ir": 15.6, "V": 9.5, "S": 19.6}}, "structure": {"cell": {"a": 7.04, "b": 7.375, "c": 9.456}, "sites": [["Pd", "4e", 0, 0.25, 0.6265], ["Ir", "4a", 0, 0, 0], ["V", "4c", 0.25, 0.25, 0.25], ["S", "8h", 0, 0.0274, 0.2508], ["S", "8i", 0.2139, 0.25, -0.005]], "relaxed_in": "r²SCAN", "starting_structure": "a calculated one from the Alexandria database"}, "ground_state": {"method": "r²SCAN", "program": "our DFT code", "energy_above_hull_meV_per_atom": 95, "magnetic_order": "ferromagnetic", "kind_of_order_is_decided_in_this_method": false}, "notes_on_the_results": {"notes": ["The remaining notes are on the crystal's structure and ground state.", "The magnetic order is undecided, since the lowest states are too close to rank with confidence."]}, "run_times": {"this_property": ["Our DFT code, r²SCAN single point with Bader charges (14 atoms, 8×8×8 k-mesh, spin-polarised): 59 s on 16 vCPUs (AMD EPYC)."]}}